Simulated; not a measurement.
{"formula": "Ir4InSn6", "space_group": "I-42m", "property": "Bader charges", "method": {"name": "r²SCAN, with Bader's analysis of the density", "program": "our DFT code", "known_error": "In our tests on over 100 crystals, our DFT code's and VASP's mean charges of an element differed by 0.01 e in the median, and by about 0.3 e at most, in perchlorates, where our DFT code's match a calculation with all the electrons."}, "notes": ["Sites are numbered by element in the order of the structure's list, and are given only where an element's atoms differ by 0.05 e or more.", "A Bader charge is not an oxidation state: in a salt it's usually smaller, and in an alloy it also counts how the atoms share the space.", "Our own script averages the atoms' charges, and gives any maximum of the density on a bond between two like atoms of a non-metal or metalloid to those atoms.", "Electrons between the atoms, as in an electride, count as an atom's unless the density has a maximum there.", "The values leave out spin–orbit coupling."], "values": {"mean_charges_e": {"Ir": -1.15, "In": 0.57, "Sn": 0.67}, "charges_of_unlike_sites_e": {"Sn1": 0.75, "Sn2": 0.63}, "mean_basin_volumes_Å3": {"Ir": 22.8, "In": 21.5, "Sn": 20.4}}, "structure": {"cell": {"a": 6.956, "c": 9.723}, "sites": [["Ir", "8i", 0.1907, 0.1907, 0.4231], ["In", "2a", 0, 0, 0], ["Sn", "4c", 0, 0.5, 0], ["Sn", "8i", 0.1559, 0.1559, 0.7056]], "relaxed_in": "r²SCAN", "starting_structure": "a calculated one from the Alexandria database"}, "ground_state": {"method": "r²SCAN", "program": "our DFT code", "energy_above_hull_meV_per_atom": 80, "magnetic_order": "none"}, "run_times": {"this_property": ["Our DFT code, r²SCAN single point with Bader charges (11 atoms, 7×7×7 k-mesh): 47 s on 4 vCPUs (Intel Xeon)."]}}